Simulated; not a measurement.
{"formula": "LaAl2AmO6", "space_group": "Imm2", "property": "band gap", "method": {"name": "HSE06, without phonons or spin–orbit coupling", "program": "our DFT code", "known_error": "We have no test on such magnets, and in our tests on four magnetic dioxides of actinides HSE06 missed the measured gap by 0.3 eV on average."}, "notes": ["The least direct gap is taken within one spin.", "With americium this gap may depend on the code: in our one test, of its diiodide, VASP's was 0.4 eV narrower than our DFT code's.", "HSE06's band edges were sought on its k-mesh, at points where the ground state's bands lie at or near their edges, and where its own levels pointed to a narrower gap. So a place that symmetry doesn't fix is usually taken from those bands, and is only rough.", "HSE06 with spin–orbit coupling isn't set up here for magnets.", "Spin–orbit coupling, which is left out, splits a partly filled f shell, and may change this gap markedly.", "Coordinates of k are in the reciprocal axes of the conventional cell.", "The remaining notes are on the crystal's structure and ground state.", "Nearly all the compounds of Am from which the hull is built are copies of like elements' compounds, so a missing competing phase is likelier than usual.", "A partly filled 5f shell has several states in r²SCAN, and a calculation can end in one that is up to 0.1 eV per atom above the lowest, with another gap and another ranking of the magnetic orders. In our tests against measurement, r²SCAN bound trivalent americium too weakly, by about 0.8 eV for each Am atom, and tetravalent by 0.4. So it can make americium divalent where it really isn't.", "The ground state's moments on americium are the spins alone, without the orbital moments that spin–orbit coupling brings. In trivalent americium, the usual kind, the orbital moment cancels the spin, so americium may really have no moment.", "r²SCAN puts the filled 5f levels of americium too high and the empty ones too low, so the real gap may be much wider than r²SCAN's, as it was by 1.5 to 2 eV in our tests of three dioxides.", "r²SCAN can choose the wrong magnetic order, or give one to a crystal that really has none."], "values": {"band_gap_eV": 2.65, "gap_type": "indirect", "valence_top_at": "near k = (0.1, 0, 0)", "conduction_bottom_at": "zone-boundary point k = (0, 1, 0)", "least_direct_gap_eV": 3.11, "least_direct_gap_at": "near k = (0.5, 0, 0)", "band_gap_with_spin_orbit_eV": null}, "structure": {"cell": {"a": 5.34, "b": 7.491, "c": 5.374}, "sites": [["La", "2a", 0, 0, 0], ["Al", "4d", 0, 0.25, 0.5001], ["Am", "2b", 0, 0.5, 0.9957], ["O", "2a", 0, 0, 0.5468], ["O", "2b", 0, 0.5, 0.4455], ["O", "8e", 0.2468, 0.2765, 0.7536]], "relaxed_in": "r²SCAN", "starting_structure": "a guess, made by putting other elements into another crystal's structure, with its cell estimated from like compounds, by learned potentials and a fit to DFT's volumes"}, "ground_state": {"method": "r²SCAN", "program": "our DFT code", "energy_above_hull_meV_per_atom": 12, "band_gap_eV": 0.06, "band_gap_with_spin_orbit_eV": 0.0, "magnetic_order": "ferromagnetic"}, "notes_on_the_results": {"notes": ["Both edges belong to the majority spin."]}, "run_times": {"this_property": ["Our DFT code, HSE06 single point with band energies, 2 runs (10 atoms, 4×4×4 k-mesh, bands at 2 k-points, spin-polarised): 29 s to 2.2 min each on 16 vCPUs.", "Our DFT code, PBEsol+U single point, 2 runs (10 atoms, 3×3×3 k-mesh, spin-polarised): 9 to 15 s each on 4 vCPUs (Intel Xeon).", "Our DFT code, PBEsol+U search for the lowest filling of the orbitals (10 atoms, 3×3×3 k-mesh, spin-polarised, light settings): 27 s on 4 vCPUs (Intel Xeon).", "Together these used 47 vCPU-minutes."]}}